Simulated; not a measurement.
{"formula": "Li3MnSbO6", "space_group": "C2", "property": "magnetic ground state among collinear orders", "method": {"name": "r²SCAN+U (U = 1.7 eV on Mn)", "program": "dft", "known_error": "On oxides and halides with a U in our tests, it told rightly whether a magnet has a net moment or is an antiferromagnet in 158 of 184, missed measured ordered moments by 0.3 μB on average, and gave an order to 10 of 11 that really have none. Its competing phases and elements may have used any of our builds. Put on one zero, their energies agreed within 0.13 meV per atom in nine of ten, but about one magnetic run in fifty ended in another state."}, "notes": ["The moments are spins alone, and a site's is that within a sphere whose radius is about 0.4 of its atom's shortest bond.", "The values with spin–orbit coupling rest on a further run, with no atom moved and the spins started along c. All the others leave it out.", "In our tests on oxides, the gap in r²SCAN with a U missed measured ones by 0.5 eV on average, and was about as often too wide as too narrow."], "caution": "Some of these results are doubtful; see the notes after them.", "structure": {"cell": {"a": 5.118, "b": 8.776, "c": 5.128, "beta": 107.35}, "sites": [["Li", "2a", 0, 0, 0], ["Li", "2a", 0, 0.3255, 0], ["Li", "2b", 0, 0.4609, 0.5], ["Mn", "2b", 0, 0.1287, 0.5], ["Sb", "2b", 0, 0.7904, 0.5], ["O", "4c", 0.2012, 0.961, 0.725], ["O", "4c", 0.2283, 0.2821, 0.7104], ["O", "4c", 0.2423, 0.1356, 0.2841]], "relaxed_in": "r²SCAN+U (U = 1.7 eV on Mn)", "starting_structure": "a calculated one from the Open Quantum Materials Database"}, "values": {"magnetic_order": "antiferromagnetic", "kind_of_order_is_decided_in_this_method": true, "net_moment_μB_per_formula_unit": 0.0, "site_moments_μB": {"Mn": [2.63, -2.63]}, "with_spin_orbit": {"sizes_of_spin_moments_μB": {"Mn": 2.63}}, "without_it_on_the_same_k_points": {"sizes_of_spin_moments_μB": {"Mn": 2.63}}, "list_of_orders": [{"order": "the ground state's order (spins opposed in half of the Mn–Mn pairs at 5.08 Å and half at 5.12 Å)", "energy_meV_per_magnetic_atom": -1.6}, {"order": "spins opposed in half of the Mn–Mn pairs at 5.08 Å and all at 5.12 Å", "energy_meV_per_magnetic_atom": -1.2}, {"order": "spins opposed in all of the Mn–Mn pairs at 5.08 Å and none at 5.12 Å", "energy_meV_per_magnetic_atom": -0.8}, {"order": "spins opposed in all of the Mn–Mn pairs at 5.08 Å and half at 5.12 Å", "energy_meV_per_magnetic_atom": -0.7}, {"order": "parallel spins", "energy_meV_per_magnetic_atom": 0}]}, "ground_state": {"method": "r²SCAN+U", "program": "dft", "energy_above_hull_meV_per_atom": 48}, "notes_on_the_results": {"notes": ["By their coarse meshes of k-points, the list's energies can be several meV off.", "Another structure of this formula, one from OQMD in space group C2 too but with its atoms arranged differently, lies 8 meV per atom below the crystal.", "Spins are opposed in half of the Mn–Mn pairs at 5.08 Å and in half at 5.12 Å. The spins form alternating (110) layers, 4.3 Å apart.", "This is the lowest state found from seven collinear starts. The list's distances and energies, per Mn, are from rougher runs with fewer k-points, on the structure relaxed from parallel spins. With the full k-points, and relaxed only where that promised a gain, this state lies 1.6 meV per Mn below parallel spins. Relaxing this order promised next to no gain, so its structure is the one to which the parallel start relaxed. The list leaves out further states, from +0.2 up."]}}